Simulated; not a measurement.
{"formula": "KS2O3", "space_group": "Cc", "property": "orbital make-up of the electronic states", "method": {"name": "r²SCAN, with Löwdin's projections of the states", "program": "our DFT code", "known_error": "In our tests on 61 crystals, our DFT code and VASP agreed within 0.05 eV on a centre and 1 point on a share nine times in ten, but another choice of orbitals often changes a share by 10 to 60% of itself, and typically moves a centre by 0.1 eV, or by 0.3 for an early metal's d and 0.7 for a metal's p."}, "notes": ["Our DFT code projects the states on free atoms' orbitals, made orthogonal by Löwdin's method, and our own script averages over energy, so counts and shares are approximate.", "A shell's centre is the mean energy of the middle 80% of its filled states, over all its element's atoms, and its marks are the means around their 10% and 90% points. Its count includes its share of the bonds, so a formally empty shell has one too.", "What a shell has below the lowest energy that is counted, as in the 2s bands of N, O and F, is left out, so its count can be short.", "Energies are from the valence-band top, and states are counted down to −12 eV, or −17 for K 3p. A shell may have gaps between its marks, so its centre is a mean and needn't be a level. Weight in a distant band can pull a mark far out, and the centre too.", "The shares of the highest filled and the lowest empty state are means over any states that are degenerate with them. Those within 0.3 eV can differ, since a flatter band nearby can outweigh that state.", "The rest of the states lies in shells that aren't named, such as most elements' outer s, or in no orbital, as between the atoms. Most metals' empty p shells aren't projected on, so their neighbours' counts and shares take in part of that weight.", "The remaining notes are on the crystal's structure and ground state.", "The gap in r²SCAN is typically 20 to 30% too narrow, by our tests."], "structure": {"cell": {"a": 22.225, "b": 8.005, "c": 10.137, "beta": 102.48}, "sites": [["K", "4a", 0, 0.0725, 0], ["K", "4a", 0.1551, 0.4118, 0.0613], ["K", "4a", 0.2053, 0.1151, 0.6763], ["K", "4a", 0.2918, 0.3453, 0.3906], ["S", "4a", 0.0099, 0.4468, 0.1759], ["S", "4a", 0.0319, 0.3104, 0.3458], ["S", "4a", 0.0551, 0.3165, 0.7326], ["S", "4a", 0.1188, 0.1941, 0.3451], ["S", "4a", 0.2727, 0.1699, 0.0069], ["S", "4a", 0.3639, 0.3707, 0.7187], ["S", "4a", 0.3688, 0.2108, 0.023], ["S", "4a", 0.3783, 0.1429, 0.8372], ["O", "4a", 0.0136, 0.1993, 0.6497], ["O", "4a", 0.0585, 0.3012, 0.877], ["O", "4a", 0.1153, 0.3315, 0.6979], ["O", "4a", 0.1162, 0.058, 0.4388], ["O", "4a", 0.1179, 0.1438, 0.2062], ["O", "4a", 0.1674, 0.3167, 0.3959], ["O", "4a", 0.2405, 0.299, 0.9168], ["O", "4a", 0.2595, 0.0012, 0.9537], ["O", "4a", 0.2656, 0.1891, 0.1463], ["O", "4a", 0.2972, 0.3908, 0.6711], ["O", "4a", 0.3917, 0.5041, 0.8089], ["O", "4a", 0.395, 0.3293, 0.6102]], "relaxed_in": "r²SCAN", "starting_structure": "a measured one from the Crystallography Open Database"}, "values": {"filled_shells": {"K 3p": {"electrons_per_atom": 6.0, "centre_eV": -11.6, "lower_mark_eV": -11.7, "upper_mark_eV": -11.4}, "S 3p": {"electrons_per_atom": 2.7, "centre_eV": -3.47, "lower_mark_eV": -7.5, "upper_mark_eV": -0.2}, "O 2p": {"electrons_per_atom": 4.9, "centre_eV": -3.27, "lower_mark_eV": -6.7, "upper_mark_eV": -1.0}}, "shares_within_0.3_eV_of_the_valence_band_top_percent": {"S 3p": 69, "O 2p": 25, "the rest": 6}, "shares_within_0.3_eV_of_the_conduction_band_bottom_percent": {"S 3p": 69, "O 2p": 8, "the rest": 23}, "shares_of_the_highest_filled_state_percent": {"S 3p": 72, "O 2p": 23, "the rest": 5}, "shares_of_the_lowest_empty_state_percent": {"S 3p": 71, "O 2p": 7, "the rest": 22}}, "ground_state": {"method": "r²SCAN", "program": "our DFT code", "energy_above_hull_meV_per_atom": 39, "magnetic_order": "none"}, "notes_on_the_results": {"notes": ["The highest energy at which K 3p holds most of the states is −11.39 eV, and the next band begins 1.65 eV above that."]}, "run_times": {"this_property": ["Our DFT code, r²SCAN single point with density of states (48 atoms, 48 k-points, 384-point k-mesh for the density of states): 8.2 min on 16 vCPUs (AMD EPYC)."]}}